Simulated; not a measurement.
{"formula": "Ca3PdGa3Sn2", "space_group": "P-62m", "property": "optical response and colour of a metal", "method": {"name": "r²SCAN", "program": "dft", "known_error": "In our tests on 21 metals, its reflectance near 633 nm missed the measured one by 4 percentage points in the median, but by 19 to 28 in copper, TiN and AuAl₂, and in an earlier test by 38 in VN."}, "notes": ["The spectrum is that of independent particles, without local fields or spin–orbit coupling. The free electrons' damping isn't calculated, but taken as 0.1 eV. The transitions between bands are smeared by 0.1 eV, and their lifetimes, which would smooth peaks and dips, are left out.", "A reflectance is a flat surface's at normal incidence, and the colour is that of its mirror reflection in daylight. They and ε are means over polarisations. The film is free-standing and has that mean ε, and the sunlight is AM1.5G. The sphere is far smaller than the wavelength, and a value for a range is a mean over photon energy. The dip is the lowest clear local minimum from 390 to 750 nm, and its place is only rough.", "The lowest plasmon is taken as the first energy at which ε₁ rises through zero with an ε₂ under 2, or under 5 if that zero is sharp. The strongest peak of energy loss can lie far higher. Over 8 eV ε₁ often grazes zero, so the plasmon can be many eV wide, and another zero could have counted. Its energy hasn't been tested against measurement."], "structure": {"cell": {"a": 7.212, "c": 4.529}, "sites": [["Ca", "3f", 0.4054, 0, 0], ["Pd", "1a", 0, 0, 0], ["Ga", "3g", 0.778, 0, 0.5], ["Sn", "2d", "1/3", "2/3", 0.5]], "relaxed_in": "r²SCAN", "starting_structure": "a calculated one from the Alexandria database"}, "values": {"unscreened_plasma_energy_of_free_electrons_eV": 3.72, "least_unscreened_plasma_energy_over_polarisations_eV": 3.39, "polarisation_of_plasmon_and_onset": "across c", "lowest_plasmon_eV": 13.03, "interband_onset_eV": null, "reflectance_percent": {"450 nm": 51, "550 nm": 62, "633 nm": 57, "650 nm": 57}, "permittivity_at_633_nm": {"ε1": -2.2, "ε2": 25}, "dip_in_reflectance": {"wavelength_nm": 410, "reflectance_percent": 49}, "interband_ε2": {"0.5 eV": 16, "0.75 eV": 17, "1 eV": 31, "1.25 eV": 45, "1.5 eV": 31, "2 eV": 25, "3 eV": 12, "5 eV": 5.5}, "plasmonic_quality_−ε1/ε2_at_633_nm": 0.09, "colour_CIELAB": {"L*": 82, "a*": -4, "b*": 8, "C*": 8}, "sunlight_absorbed_by_an_opaque_piece_percent": 42, "daylight_through_a_10_nm_film_percent": 21, "width_of_hyperbolic_range_eV": 0.0, "absorption_of_a_small_sphere_in_water_um2_per_um3": {"400 to 700 nm": 17, "700 to 1350 nm": 4.6}, "mean_interband_ε2_from_800_to_2500_nm": 29}, "ground_state": {"method": "r²SCAN", "program": "dft", "energy_above_hull_meV_per_atom": 70, "magnetic_order": "none"}, "notes_on_the_results": {"notes": ["The free electrons' plasma energy is 3.72 eV (3.9 across c and 3.4 along c). The plasmon is given for light polarised across c, where the crystal conducts best. That polarisation's ε₁ first rises through zero at 0.58 eV, but with an ε₂ of 19 that is too damped to count as a plasmon. The lowest zero that is sharp, or has little loss, is the plasmon at 13.03 eV.", "Up to 8 eV, the mean ε₂ of the transitions between bands has a local peak of 46 at 1.2 eV. For light polarised across c, the ε₂ of the transitions between bands is already over 1 at 0.3 eV, the lowest energy that is looked at, so no onset is given. A clear window, in which it stays under 1 just above the plasmon, is looked for only where the plasmon lies under 5 eV.", "At 633 nm, by axis, ε is −4.5 + 31i across c and 2.3 + 14i along c. Depending on the polarisation, it reflects 63% across c and 45% along c, a contrast of 18 points.", "The absorption of a small sphere of it in water has no strong, clear peak between 0.5 and 5 eV, but rises to 104 μm² per μm³ by 5 eV. The sphere's plasmon needs ε₁ near −3.5 and a small ε₂.", "From 2.75 eV to 4.54 eV, ε₁ is negative for one polarisation and positive for another, and that is the widest of several such stretches. But to count as hyperbolic it has to be larger in size than ε₂ in both, and no such range is 0.05 eV wide. Within that stretch it comes nearest at 3.61 eV, where ε is −6.3 + 8.0i across c and 5.7 + 7.3i along c."]}, "run_times": {"this_property": ["r²SCAN single point with independent-particle optics (9 atoms, 360 k-points, 137 bands, k·p interpolation between the k-points): 94 s on 4 vCPUs (AMD EPYC)."]}}